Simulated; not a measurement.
{"compound": "In(C6H14NS)2Cl", "formula": "C12H28ClInN2S2", "g_per_mol": 414.8, "ligands_with_charges_guessed_from_their_bond_lengths": {"C6H14NS": "CN(C)CC(C)(C)[S-], bound by 1 N and 1 S", "Cl": "[Cl-], bound by 1 Cl"}, "crystal": "The start is a measured structure (at 100 K, Park et al., 2020, doi:10.1016/j.ica.2020.119504; COD 1565223). As it's used here, it's in P2_12_12_1 and is made of molecules, with 4 C12H28ClInN2S2 in a primitive cell.", "method": "Plane-wave PAW DFT in VASP 6.6.1, at 520 eV, without spin–orbit coupling. rev-vdW-DF2 relaxed the crystal, with its cell and in its starting symmetry unless a mode at Γ proved clearly unstable, and the free molecule. r²SCAN-D4, r²SCAN+rVV10 and, in all but the dearest crystals, PBE0-D4 are single points on those structures. The compound is taken to stay this crystal and to evaporate whole: melting, other crystal forms, the loss of a ligand and decomposition weren't calculated, so a value doesn't show that it can be sublimed. Each molecule is in a cube that keeps it over 9 Å from its images, with a dipole correction. The crystal's k-mesh is 2×2×1 for its energies, in a primitive cell of 10.6×11.0×15.2 Å, and repeats over at least 10.5 Å for its relaxation. PBE0's exact exchange is cut off at 7 Å in both phases. No larger or smaller molecule was tried in the vapour. Its vibrations weren't calculated, so it has no vapour pressure, and the crystal's stability is untested.", "known_errors": ["In a check against measurements, rev-vdW-DF2 met our marks for enthalpies and temperatures, but missed our mark for changes between like compounds. They're mostly halides, carbonyls, cyclopentadienyls and β-diketonates, with no amide or alkoxide. Some vibrations, single points and gases' shapes were redone after its first scores.", "On 69 measured crystals the enthalpy's mean error was 13% in rev-vdW-DF2, 13% in r²SCAN-D4, 19% in r²SCAN+rVV10 and 11% in PBE0-D4, with biases of +8%, +3%, +17% and +3%. Part of that is the measurements', as two of one compound differ by 13% on average, in the 39 that have several. In rev-vdW-DF2 the change between 92 like pairs was off by 14 kJ/mol (81% of its mean size), with the right sign in 40 of the 53 changes of 10 kJ/mol or more.", "On 29, the kelvins at which a measured pressure is reached were off by 8%, 12%, 8% and 12%, in that order of methods, and the pressures by a mean 1.0, 1.6, 1.0 and 1.7 powers of ten. For the 16 metal-organics, hypothetical packings included, log10 of the calculated pressure over the measured one averaged +1.2, +1.9, +0.1 and +2.4, and 9 M(acac)3's entropies of sublimation were 12 to 20% too high, which r²SCAN+rVV10's high enthalpies offset.", "Hypothetical packings were off by 24% in 25 enthalpies and 15% in 6 temperatures, in rev-vdW-DF2. The worst temperature, ZrBr4's, was off by -44%.", "A second DFT program, our DFT code, repeated 44 early crystals' static energies on the same structures. It differed by a mean 1.5% in r²SCAN+rVV10, but was always lower in rev-vdW-DF2: by 4 to 7% for compounds with carbon, and by up to 18% for halides.", "In small crystals, 680 eV (six tested) or finer grids (five) moved the static energies by 0.6% at most. Another 3 Å on the least vacuum and the mesh's least repeat (eleven) moved them by up to 0.3%, or 2% in SbI3. A larger cell for the vibrations moved six crystals' entropies by up to 1.6%, and their lowest optical modes by up to 7%, but in 39 whose first cell had forces of over 0.04 eV/Å it moved the entropy by up to 6%, and in 17 of those a low mode by 10 to 58%. ", "For a random 30 early molecules of over 35 atoms, a longer search of the gas's shapes, from another seed, gained at most 0.6 kJ/mol (0.3% of the static energy). "], "spin": {"net_unpaired_electrons": "0", "about": "No other spin of the crystal's own molecule was calculated."}, "sublimation": [{"change": "In(C6H14NS)2Cl, crystal → In(C6H14NS)2Cl, gas", "static_energy_kJ_per_mol": {"rev-vdW-DF2": 135.6, "r²SCAN-D4": 120.5, "r²SCAN+rVV10": 137.5, "PBE0-D4": 117.6, "range": "19.9 kJ/mol, 16% of their mean size"}, "enthalpy_at_298_K_kJ_per_mol_guessed_as_2RT_less": {"rev-vdW-DF2": 130.6, "r²SCAN-D4": 115.5, "r²SCAN+rVV10": 132.6, "PBE0-D4": 112.6, "range": "20.0 kJ/mol, 16% of their mean size"}}], "parts_of_the_first_static_energy_kJ_per_mol": {"parting_the_rigid_molecules_in_rev-vdW-DF2": 141.4, "their_relaxing_in_the_gas_in_rev-vdW-DF2": -5.9, "the_D4_term_of_r²SCAN-D4": 72.9, "the_D4_term_of_PBE0-D4": 115.5}, "in_rev-vdW-DF2": {"mean_bonds_Å": {"measured": {"In–Cl": 2.421, "In–S": 2.43, "In–N": 2.435}, "relaxed_crystal": {"In–Cl": 2.465, "In–S": 2.461, "In–N": 2.472}, "gas": {"In–Cl": 2.438, "In–S": 2.452, "In–N": 2.498}}, "crystal": {"density_g_per_cm3": 1.556, "short_contacts_between_molecules_Å": {"S···H": 2.87, "Cl···H": 2.83, "H···H": 2.23, "In···C": 4.31}, "space_group": "P2_12_12_1", "hall_symbol": "P 2ac 2ab", "cell_Å_and_degrees": [10.587, 11.033, 15.157, 90.0, 90.0, 90.0], "fractional_sites": "In 0.1721 0.2825 0.7684; Cl 0.2550 0.4847 0.8065; S 0.1078 0.2723 0.6130; S 0.1761 0.1361 0.8913; N 0.3744 0.2041 0.7080; N 0.9563 0.3204 0.8216; C 0.2532 0.2223 0.4693; C 0.3194 0.4022 0.5576; C 0.9909 0.0932 0.0125; C 0.0806 0.3028 0.0124; C 0.2676 0.2727 0.5631; C 0.0393 0.1966 0.9540; C 0.4818 0.2866 0.7248; C 0.4033 0.0867 0.7506; C 0.9405 0.4461 0.8536; C 0.8664 0.3019 0.7482; C 0.3545 0.1836 0.6122; C 0.9306 0.2288 0.8910; H 0.3468 0.2183 0.4377; H 0.1926 0.2825 0.4297; H 0.2123 0.1304 0.4695; H 0.4169 0.4011 0.5314; H 0.3184 0.4489 0.6218; H 0.2607 0.4553 0.5118; H 0.9077 0.1231 0.0508; H 0.9644 0.0131 0.9730; H 0.0648 0.0658 0.0596; H 0.9972 0.3471 0.0422; H 0.1414 0.2696 0.0663; H 0.1350 0.3708 0.9757; H 0.5708 0.2445 0.7016; H 0.4887 0.3041 0.7961; H 0.4676 0.3731 0.6909; H 0.4887 0.0458 0.7207; H 0.3226 0.0246 0.7433; H 0.4206 0.1012 0.8214; H 0.8449 0.4578 0.8822; H 0.9516 0.5089 0.7978; H 0.0110 0.4697 0.9035; H 0.7679 0.3098 0.7726; H 0.8784 0.2110 0.7196; H 0.8823 0.3715 0.6974; H 0.3121 0.0931 0.6050; H 0.4476 0.1815 0.5784; H 0.9016 0.1447 0.8574; H 0.8497 0.2607 0.9315"}, "gas": {"In(C6H14NS)2Cl": {"search": "The learned potential OrbMol-v2 relaxed 16 shaken starts, with any groups turned, and no other isomer tried. DFT relaxed the shape that it has in the crystal's start, and the potential's lowest. They ended within 0.3 kJ/mol.", "ligand_atoms_at_bonding_distance": "In has 1 Cl and 2 N and 2 S", "dipole_D": 1.58, "structure_Å": "In -0.025 -0.007 0.052; Cl -1.059 -0.313 2.239; S -0.081 -1.998 -1.378; S 0.888 2.237 -0.328; N -2.180 0.461 -1.120; N 2.297 -0.427 0.874; C -2.164 -3.000 -2.809; C -2.609 -2.620 -0.377; C 3.203 3.307 0.611; C 1.679 2.345 2.345; C -1.916 -2.057 -1.623; C 2.243 2.153 0.933; C -3.290 0.653 -0.165; C -1.998 1.709 -1.889; C 2.301 -0.945 2.256; C 2.898 -1.443 -0.014; C -2.428 -0.668 -2.050; C 3.043 0.849 0.750; H -3.247 -3.083 -3.008; H -1.780 -4.005 -2.584; H -1.665 -2.637 -3.720; H -3.706 -2.632 -0.518; H -2.372 -2.050 0.531; H -2.275 -3.654 -0.208; H 4.039 3.317 1.333; H 3.616 3.214 -0.404; H 2.679 4.271 0.682; H 0.896 1.614 2.589; H 2.486 2.272 3.096; H 1.226 3.344 2.426; H -3.458 -0.256 0.420; H -4.219 0.920 -0.707; H -3.032 1.461 0.533; H -2.895 1.929 -2.499; H -1.127 1.614 -2.552; H -1.822 2.543 -1.196; H 3.337 -1.181 2.573; H 1.691 -1.857 2.303; H 1.867 -0.214 2.944; H 3.960 -1.614 0.248; H 2.835 -1.109 -1.059; H 2.347 -2.388 0.087; H -1.927 -0.424 -2.999; H -3.518 -0.732 -2.253; H 3.471 0.880 -0.264; H 3.888 0.841 1.470"}}}, "run_times": ["r²SCAN single point on a molecule, to choose its spin, in VASP (46 atoms): 79 s on 16 vCPUs (AMD EPYC).", "rev-vdW-DF2 relaxation of a crystal and its cell in VASP (184 atoms): 391 s on 16 vCPUs (AMD EPYC).", "single points on a crystal, up to r²SCAN+rVV10, in VASP (184 atoms): 756 s on 16 vCPUs (AMD EPYC).", "single points on a crystal, up to PBE0, in VASP (184 atoms): 2,538 s on 16 vCPUs (AMD EPYC).", "rev-vdW-DF2 single point on a molecule in its crystal's shape, in VASP (46 atoms): 142 s on 16 vCPUs (AMD EPYC).", "a search of a molecule's shapes, with the learned potential OrbMol-v2 (46 atoms): 66 s on 8 vCPUs (AMD EPYC).", "rev-vdW-DF2 relaxation of a molecule in VASP, 2 runs (46 atoms): 588 to 696 s each on 16 vCPUs (AMD EPYC).", "single points on a molecule, up to r²SCAN+rVV10, in VASP (46 atoms): 422 s on 16 vCPUs (Intel Xeon).", "single points on a molecule, up to PBE0, in VASP (46 atoms): 599 s on 16 vCPUs (AMD EPYC)."]}